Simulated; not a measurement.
{"formula": "SrAg2S2", "space_group": "P-3m1", "property": "Seebeck coefficient against doping and temperature", "of": {"carriers": "electrons"}, "method": {"name": "Boltzmann equation at a constant relaxation time, on HSE06's bands with spin–orbit coupling, as our own script fitted them to its levels and r²SCAN's", "program": "The DFT code and BoltzTraP2 26.3.1", "known_error": "In our only tests with gaps over 1 eV in r²SCAN, on three oxides and TiCoSb, whose gaps reach 2.2 eV, it fell short of all 14 measured coefficients, typically by a third."}, "notes": ["BoltzTraP2 interpolated the bands from 171 k-points that symmetry leaves distinct, and misses further points near the edges by about 2 meV.", "Each mass is that of one parabolic band with as many electrons and the same conductivity or Seebeck coefficient.", "The values without an axis are for grains of all orientations side by side.", "While one sign of carrier conducts, the coefficient depends on how the relaxation time changes with energy, and not on its length. The second set of values has scattering in proportion to the density of states, which in doped crystals missed measurements by more, nearly always falling short, and sometimes had the wrong sign.", "The highest power factor is sought among the dopings of 10¹⁷ to 10²¹ per cm³ that give the coefficient the carriers' own sign, and leave the Fermi level within 0.5 eV of the gap.", "Doping only moves the Fermi level in the static crystal's bands, which is crude at 10²¹ per cm³. Phonon drag and polarons are left out, and whether the crystal can be so doped or so heated isn't calculated.", "The remaining notes are on the crystal's structure and ground state.", "r²SCAN puts Cu's and Ag's filled d levels too high, so such a compound's gap is typically 0.6 to 1.1 eV too narrow, and can close."], "caution": "Some of these results are doubtful; see the notes after them.", "values": {"net_doping_per_cm3": [1e+18, 1e+19, 1e+20, 1e+21], "seebeck_coefficient_microvolt_per_K": {"300 K": [-295, -122, -33, null], "600 K": [-386, -198, -65, null], "900 K": [-441, -249, -95, null]}, "seebeck_coefficient_with_scattering_by_density_of_states_microvolt_per_K": {"300 K": [-244, -84, -13, null], "600 K": [-331, -148, -29, null], "900 K": [-383, -193, -47, null]}, "seebeck_coefficient_by_axis_microvolt_per_K": {"a": {"300 K": [-294, -121, -32, null], "600 K": [-385, -197, -64, null], "900 K": [-440, -248, -93, null]}, "c": {"300 K": [-296, -123, -34, null], "600 K": [-388, -200, -67, null], "900 K": [-444, -252, -97, null]}}, "conductivity_over_relaxation_time_1e18_per_ohm_m_s": {"300 K": [0.13, 1.2, 9.9, null], "600 K": [0.12, 1.2, 9.7, null], "900 K": [0.11, 1.1, 9.4, null]}, "conductivity_over_relaxation_time_by_axis_1e18_per_ohm_m_s": {"a": {"300 K": [0.13, 1.2, 9.4, null], "600 K": [0.12, 1.1, 9.2, null], "900 K": [0.11, 1.1, 8.9, null]}, "c": {"300 K": [0.13, 1.3, 11, null], "600 K": [0.13, 1.2, 11, null], "900 K": [0.12, 1.2, 10, null]}}, "fermi_level_above_the_conduction_band_bottom_eV": {"300 K": [-0.02, 0.07, 0.32, null], "600 K": [-0.1, 0.04, 0.31, null], "900 K": [-0.2, -0.01, 0.3, null]}, "conductivity_mass_in_electron_masses": {"300 K": [0.22, 0.23, 0.28, null], "600 K": [0.23, 0.24, 0.29, null], "900 K": [0.25, 0.26, 0.3, null]}, "seebeck_mass_in_electron_masses": {"300 K": [0.21, 0.21, 0.23, null], "600 K": [0.22, 0.22, 0.24, null], "900 K": [0.22, 0.22, 0.24, null]}, "highest_power_factor_over_relaxation_time_1e10_W_per_m_K2_s": {"300 K": 1.8, "600 K": 5.0, "900 K": 9.0}, "doping_at_that_power_factor_per_cm3": {"300 K": 8e+18, "600 K": 2e+19, "900 K": 5e+19}, "seebeck_coefficient_at_that_power_factor_microvolt_per_K": {"300 K": -134, "600 K": -136, "900 K": -138}, "gap_of_these_bands_eV": 1.84}, "structure": {"cell": {"a": 4.282, "c": 7.02}, "sites": [["Ag", "2d", "1/3", "2/3", 0.379], ["Sr", "1a", 0, 0, 0], ["S", "2d", "1/3", "2/3", 0.7603]], "relaxed_in": "r²SCAN", "starting_structure": "a calculated one from the Alexandria database"}, "ground_state": {"method": "r²SCAN", "program": "dft", "energy_above_hull_meV_per_atom": 2, "magnetic_order": "none"}, "notes_on_the_results": {"notes": ["The bands are r²SCAN's, corrected by a fit to HSE06's own levels at 48 k-points. Near the edges the fit misses a point that is left out of it by about 6 meV, on average.", "The bands have a gap of 1.84 eV, against a gap of 1.25 eV in r²SCAN with spin–orbit coupling.", "Within 0.3 eV of their bottom, the conduction bands have minima at Γ (one valley).", "A null Seebeck coefficient at one doping is where the Fermi level would lie over 0.5 eV beyond the gap, which wasn't calculated."]}, "run_times": {"this_property": ["r²SCAN+SOC single point with band energies, 2 runs (5 atoms, 108 k-points): 11 s (bands at 93 k-points) and 15 s (bands at 54 k-points) on 16 vCPUs (Intel Xeon).", "r²SCAN+SOC single point with band energies, 3 runs (5 atoms, 108 k-points): from 9 s (bands at 10 k-points) to 18 s (bands at 41 k-points) on 4 vCPUs (Intel Xeon), summing to 44 s.", "Gaussian-process model of a hybrid's correction to the bands, 3 runs: 1 to 2 s each on 4 vCPUs (AMD EPYC), summing to 4 s.", "HSE06+SOC single point with band energies, 2 runs (5 atoms, 75 k-points, light settings): 28 s (bands at 20 k-points) and 60 s (bands at 16 k-points) on 16 vCPUs.", "BoltzTraP2, band interpolation and Boltzmann transport (5 atoms, 6 bands, 171 irreducible k-points): 5 s on 4 vCPUs (AMD EPYC).", "BoltzTraP2, band interpolation and search for valleys (5 atoms, 6 bands, 171 irreducible k-points): 4 s on 4 vCPUs (AMD EPYC).", "Together these used 34 vCPU-minutes."]}}